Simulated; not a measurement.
{"formula": "InSb", "space_group": "F-43m", "property": "a dopant's or impurity's charge states, levels and formation energy", "of": {"defect": "Ir on In's site"}, "series": ["Guests on In's site in InSb (F-43m)", "Ir on In's site in different crystals"], "results": {"r²SCAN+rVV10": {"method": {"name": "r²SCAN+rVV10 supercell at one k-point, searched from several starting structures in PBEsol, corrected for its size, and set against HSE06's band edges, with the energies of the states that are stable or nearly so from a larger supercell of 128 atoms at four k-points", "program": "VASP 6.6.1 for the supercells and the alignment of the band edges, and our DFT code for the host's permittivities, gap in HSE06 and competing phases, with our own scripts for the search, the relaxations and the size correction", "known_error": "As it's run here, against 33 measured levels of 4d and 5d metals on a site (21 in Si or Ge), this method was 0.18 eV off on average, or 14% of the gap (35% at worst), and mostly too high, where guessing mid-gap is 26% off. Any that it didn't find in the gap (5) count as at its edge. That passed our mark. For impurities of all sorts it missed our pass mark in Ge, since it lacked over a fifth of the levels and it often mistook the change from one guest to another: 29 levels were 24% of the gap off on average, and mostly too high. The tests of the method as it's run here weren't blind: the calculation, and our rules for which values count, were refined after results on those cases had been seen, though nothing was fitted to them. Formation energies were checked only for 8 interstitial 3d metals in Si, and were 0.43 eV (16%) from measured ones on average, and mostly too low.", "formation_energies": "They are VASP's, all raised by 0.10 eV, which is our DFT code's difference from it on single points at a charge of +1, each with its own elements. That is because VASP's PAW files here are lighter."}, "values": {"host_band_gap_in_HSE06_eV": 0.36, "stable_charges": [1, 0], "transition_levels": [{"charges": "+1/0", "above_valence_band_eV": 0.24, "below_conduction_band_eV": 0.12}], "formation_energy_with_fermi_level_at_valence_band_top_eV": {"+1": 2.41, "0": 2.64, "-1": 3.26, "-2": 4.19}, "formation_energy_with_fermi_level_in_mid_gap_eV": 2.59, "growth_for_these_energies": {"favours_the_defect": "most", "chemical_potentials_from_elements_at_0_K_eV": {"Ir": -0.71, "In": -0.12}, "in_equilibrium_with": ["solid IrIn₃ from the Materials Project", "solid IrSb₂ from the Materials Project"]}, "unpaired_electrons": {"+1": 1, "0": 0}}, "bader_charges": {"method": "Bader's partition of r²SCAN+rVV10's density in our DFT code, on VASP's structures and spins, in units of e. They are usually much smaller than formal charges.", "by_the_cell's_charge": {"+1": {"guest": -0.67, "atom_that_it_replaces": 0.53, "nearest_neighbours": [{"element": "Sb", "count": 4, "mean_charge": -0.15, "in_the_perfect_crystal": -0.53}]}, "0": {"guest": -0.72, "atom_that_it_replaces": 0.53, "nearest_neighbours": [{"element": "Sb", "count": 4, "mean_charge": -0.15, "in_the_perfect_crystal": -0.53}]}}}, "second_code": {"method": "Our DFT code repeated the stable states in r²SCAN+rVV10 as single points on VASP's structures and spins, with its own PAW files and its own energies of the elements. It then searched each for a lower electronic state, with the spin free and the atoms held. The structures, the band edges, any change in a larger supercell and any hydrogen-like estimate are taken from the first calculation, so those aren't checked.", "levels_above_valence_band": {"(+1/0)": {"VASP_eV": 0.24, "dft_eV": 0.24, "difference_as_percent_of_the_gap": 0.8}}, "formation_energy_from_the_elements_in_mid_gap": {"VASP_eV": 1.89, "dft_eV": 1.99, "difference_as_percent": 5.5}, "search_by_charge": {"+1": "It found no state more than 0.05 eV lower.", "0": "It found no state more than 0.05 eV lower."}}}, "HSE06": {"method": {"name": "HSE06 supercell at one k-point, with the atoms relaxed from where r²SCAN+rVV10 left them after a search in PBEsol, and corrected for its size, with r²SCAN+rVV10's changes of energy in a larger supercell of 128 atoms at four k-points", "program": "Our DFT code, after the semilocal runs in VASP 6.6.1, with our own scripts for the search, the relaxations and the size correction", "known_error": "As it's run here, against 33 measured levels of 4d and 5d metals on a site (21 in Si or Ge), this method was 0.12 eV off on average, or 10% of the gap (32% at worst), and mostly too high, where guessing mid-gap is 26% off. Any that it didn't find in the gap (6) count as at its edge. That passed our mark. For impurities of all sorts it missed our pass mark in Ge, since it lacked over a fifth of the levels and it often mistook the change from one guest to another: 30 levels were 24% of the gap off on average, and mostly too high. The tests of the method as it's run here weren't blind: the calculation, and our rules for which values count, were refined after results on those cases had been seen, though nothing was fitted to them."}, "values": {"host_band_gap_eV": 0.36, "stable_charges": [1, 0], "transition_levels": [{"charges": "+1/0", "above_valence_band_eV": 0.12, "below_conduction_band_eV": 0.24}]}}, "DD-RSH-CAM": {"method": {"name": "DD-RSH-CAM supercell at one k-point, with the atoms relaxed from where r²SCAN+rVV10 left them after a search in PBEsol, and corrected for its size, with r²SCAN+rVV10's changes of energy in a larger supercell of 128 atoms at four k-points", "program": "Our DFT code, after the semilocal runs in VASP 6.6.1, with our own scripts for the search, the relaxations and the size correction", "known_error": "As it's run here, against 31 measured levels of 4d and 5d metals on a site (21 in Si or Ge), this method was 0.17 eV off on average, or 13% of the gap (32% at worst), and mostly too high, where guessing mid-gap is 25% off. Any that it didn't find in the gap (6) count as at its edge. That passed our mark. It gave no value for 2 more. For impurities of all sorts it missed our pass mark in Ge, since it lacked over a fifth of the levels and it often mistook the change from one guest to another: 30 levels were 23% of the gap off on average, and mostly too high. The tests of the method as it's run here weren't blind: the calculation, and our rules for which values count, were refined after results on those cases had been seen, though nothing was fitted to them."}, "values": {"host_band_gap_eV": 0.44, "stable_charges": [1, 0], "transition_levels": [{"charges": "+1/0", "above_valence_band_eV": 0.13, "below_conduction_band_eV": 0.3}]}}}, "agreement": "The functionals r²SCAN+rVV10, HSE06 and DD-RSH-CAM agree that this defect can turn positive (a donor level), and that it is stable at a charge of +1 and 0. A level counts here however deep it is, and needn't dope the crystal. The one level that can be compared is (+1/0): r²SCAN+rVV10, HSE06 and DD-RSH-CAM put it 67%, 33% and 30% of the way up their gaps, and differ by 37% of the gap. These results aren't independent: the hybrids start from r²SCAN+rVV10's structures and spins, or from each other's, and try no other charge, and r²SCAN+rVV10 takes HSE06's band edges.", "formation_energy_from_the_elements_in_mid_gap": {"about": "The guest comes from its element at 0 K, and any atom that it replaces returns to its own, so no compound limits their chemical potentials. The Fermi level is in the middle of HSE06's gap, and each method has its own lowest charge there. The elements have r²SCAN's structures and magnetic orders in each method, but for weak moments and moves worth under 0.05 eV, and any change that r²SCAN found in a larger supercell is added in each. Unless it's noted otherwise, the r²SCAN and rev-vdW-DF2 values are VASP's, shifted by our DFT code's difference from it on single points in r²SCAN. The HSE06 value comes from the same code and supercells as its levels, with no dispersion forces. The rev-vdW-DF2 value comes from single points in VASP on r²SCAN's structures and spins, at each charge within 0.5 eV of the lowest in r²SCAN. HSE06's and rev-vdW-DF2's formation energies haven't been checked against measurements. The charge in mid-gap is +1 in r²SCAN+rVV10, 0 in HSE06, +1 in rev-vdW-DF2. HSE06's value rests on elemental Ir, and a hybrid is poorly suited to a metal with partly filled d bands.", "r²SCAN+rVV10": {"program": "VASP, shifted towards our DFT code", "charge": 1, "energy_eV": 1.99}, "HSE06": {"program": "our DFT code", "charge": 0, "energy_eV": 1.91, "by_charge_with_fermi_level_at_valence_band_top_eV": {"+1": 1.79, "0": 1.91}}, "rev-vdW-DF2": {"program": "VASP, shifted towards our DFT code", "charge": 1, "energy_eV": 1.54}, "agreement": {"on_the_sign": "they agree", "spread_eV": 0.45, "spread_as_percent_of_the_mean_size": 25}}, "explaining_quantities": {"about": "These are for the first supercell, and the charges that came out stable, except those whose energy is only an estimate. Each functional relaxes from the last one's structure, and stops once it's predicted to gain under 8 meV more (16 in r²SCAN, after its first step), so distances may be a few hundredths of an Å off its own minimum, or still the last one's. One k-point can split bonds that should be equal, by as much as 6% for a soft centre in a narrow gap, and so a splitting of that size doesn't show a real distortion. A guest's move off its site may be false too. Orbitals are Kohn–Sham ones at the supercell's one k-point, which misses the band edges, and count from that functional's own valence-band top with no correction for the cell's charge, so they aren't transition levels. The nearest atoms needn't all be bonded.", "host_band_edges_on_r²SCAN+rVV10's_structure_with_the_mean_potentials_aligned": {"r²SCAN+rVV10": {"valence_band_top_eV": 0.0, "conduction_band_bottom_eV": 0.11}, "HSE06": {"valence_band_top_eV": -0.2, "conduction_band_bottom_eV": 0.16}}, "host_static_permittivity_in_HSE06_principal_values": [16.0, 16.0, 16.0], "r²SCAN+rVV10": {"moments_and_shares": "within VASP's atomic spheres", "nearest_atoms_of_the_replaced_atom_Å": {"Sb": [2.82, 2.82, 2.82, 2.82]}, "by_charge": {"+1": {"nearest_atoms_Å": {"Sb": [2.56, 2.56, 2.57, 2.57]}, "guest_off_its_site_Å": 0.0, "largest_move_of_a_host_atom_Å": 0.28, "the_cell's_moment_μB": 1, "moment_on_the_guest_μB": 0.33, "highest_filled_orbital": {"eV": -0.29, "percent_on_the_guest": 24}, "lowest_empty_orbital": {"eV": 0.05, "percent_on_the_guest": 41}}, "0": {"nearest_atoms_Å": {"Sb": [2.54, 2.55, 2.56, 2.56]}, "guest_off_its_site_Å": 0.15, "largest_move_of_a_host_atom_Å": 0.35, "the_cell's_moment_μB": 0, "highest_filled_orbital": {"eV": -0.19, "percent_on_the_guest": 37}, "lowest_empty_orbital": {"eV": 0.43, "percent_on_the_guest": 40}}}}, "HSE06": {"moments_and_shares": "Hirshfeld's and Voronoi's, in our DFT code", "nearest_atoms_of_the_replaced_atom_Å": {"Sb": [2.82, 2.82, 2.82, 2.82]}, "by_charge": {"+1": {"no_atom_moved_in_this_functional": true, "nearest_atoms_Å": {"Sb": [2.56, 2.56, 2.57, 2.57]}, "guest_off_its_site_Å": 0.0, "largest_move_of_a_host_atom_Å": 0.28, "the_cell's_moment_μB": 1, "moment_on_the_guest_μB": 0.41, "highest_filled_orbital": {"eV": -0.34, "percent_on_the_guest": 5}, "lowest_empty_orbital": {"eV": 0.34, "percent_on_the_guest": 30}}, "0": {"nearest_atoms_Å": {"Sb": [2.55, 2.55, 2.56, 2.56]}, "guest_off_its_site_Å": 0.18, "largest_move_of_a_host_atom_Å": 0.37, "the_cell's_moment_μB": 0, "highest_filled_orbital": {"eV": -0.29, "percent_on_the_guest": 18}, "lowest_empty_orbital": {"eV": 0.75, "percent_on_the_guest": 28}}}}, "DD-RSH-CAM": {"moments_and_shares": "Hirshfeld's and Voronoi's, in our DFT code", "nearest_atoms_of_the_replaced_atom_Å": {"Sb": [2.82, 2.82, 2.82, 2.82]}, "by_charge": {"+1": {"no_atom_moved_in_this_functional": true, "nearest_atoms_Å": {"Sb": [2.56, 2.56, 2.57, 2.57]}, "guest_off_its_site_Å": 0.0, "largest_move_of_a_host_atom_Å": 0.28, "the_cell's_moment_μB": 1, "moment_on_the_guest_μB": 0.46, "highest_filled_orbital": {"eV": -0.32, "percent_on_the_guest": 5}, "lowest_empty_orbital": {"eV": 0.41, "percent_on_the_guest": 29}}, "0": {"nearest_atoms_Å": {"Sb": [2.54, 2.54, 2.55, 2.55]}, "guest_off_its_site_Å": 0.19, "largest_move_of_a_host_atom_Å": 0.39, "the_cell's_moment_μB": 0, "highest_filled_orbital": {"eV": -0.29, "percent_on_the_guest": 6}, "lowest_empty_orbital": {"eV": 0.78, "percent_on_the_guest": 26}}}}}, "structure": {"host": {"relaxed_in": "r²SCAN+rVV10", "relaxed_by": "our DFT code", "cell": {"a": 6.521}, "sites": [["In", "4a", 0, 0, 0], ["Sb", "4c", 0.25, 0.25, 0.25]], "starting_structure": "a measured one from the Crystallography Open Database"}, "defect_in_r²SCAN+rVV10": {"supercell_vectors_Å": [[9.781, 0.0, -9.781], [0.0, 9.781, -9.781], [9.781, 9.781, 0.0]], "the_16_nearest_atoms_from_the_guest_by_charge_Å": {"+1": [["Sb", -1.51, 1.4, -1.52], ["Sb", 1.51, 1.41, 1.52], ["Sb", -1.5, -1.46, 1.49], ["Sb", 1.49, -1.46, -1.5], ["In", 3.24, -3.2, 0.02], ["In", -3.24, -3.2, -0.01], ["In", -3.24, 3.21, 0.01], ["In", 0.01, -3.2, 3.25], ["In", 3.24, 3.21, 0.01], ["In", 0.0, -3.21, -3.25], ["In", 0.01, 3.21, -3.25], ["In", 0.01, 3.21, 3.26], ["In", 3.25, 0.05, -3.25], ["In", -3.25, 0.05, 3.26], ["In", -3.27, 0.0, -3.28], ["In", 3.27, 0.01, 3.28]], "0": [["Sb", -1.58, 1.19, -1.59], ["Sb", 1.57, 1.23, 1.59], ["Sb", -1.45, -1.56, 1.42], ["Sb", 1.42, -1.56, -1.45], ["In", -3.23, 3.04, -0.04], ["In", 3.23, 3.05, 0.04], ["In", -0.04, 3.05, -3.24], ["In", 0.03, 3.06, 3.24], ["In", 3.22, -0.1, -3.23], ["In", -3.23, -0.11, 3.22], ["In", 3.2, -3.31, 0.0], ["In", -0.01, -3.31, 3.21], ["In", -3.22, -3.32, 0.0], ["In", 0.01, -3.33, -3.23], ["In", 3.31, -0.14, 3.31], ["In", -3.33, -0.16, -3.33]]}}}, "notes": {"on all the methods": ["Charges from +2 to −4 were calculated, in a supercell of 54 atoms whose images lie 13.8 Å apart. There, at one mean-value k-point, away from Γ, VASP relaxed 37 defect structures with PBEsol, and then, with r²SCAN+rVV10, the best at each charge that the defect held. A relaxation stops, often at its first step in the second functional, once it is predicted to gain under 4 meV more in the first or 8 meV in the second (16 after its first step), and that gain is counted. One that runs out of steps may have up to 50 meV left. The size correction (after Kumagai and Oba) uses a static permittivity of 16.0, from our DFT code's perturbation theory with HSE06. That permittivity may not be converged. Of the structures in PBEsol, 12 began from random distortions, at charges of +1, 0 and −1. Where PBEsol left other forms near the best there, the lowest few were relaxed in r²SCAN+rVV10 too. That stage found no clearly lower state that is counted.", "An electron that might trap itself beside it wasn't sought.", "Only the nearest neighbours are listed, so longer bonds may be left out.", "Every value leaves out spin–orbit coupling. It is strong in the 5d shell of Ir, so any level or spin that involves that shell is less sure.", "The host was relaxed with its symmetry kept. On a coarser k-mesh that both codes took, VASP's gap with the supercell's PAW files differs from our DFT code's in HSE06 by +0.021 eV (+5.8%), and in DD-RSH-CAM by +0.098 eV (+22.5%). The conduction-band bottom is set by our DFT code's gap, so depths below it from VASP's cells would change by as much against VASP's own.", "DD-RSH-CAM's share of exact exchange comes from the electronic permittivity in HSE06, since r²SCAN nearly closes the gap, and wasn't made self-consistent. Fitted to the screening in the random-phase approximation on r²SCAN's bands, its inverse range is 1.12 Å⁻¹.", "Spin–orbit coupling closes the host's gap in r²SCAN, or nearly does, and may invert its bands, so that gap's change may understate how far the edges move.", "The search can still miss a lower structure. In 91 settled defects of a random sample, twelve further random starting structures at each charge that they held lowered the least energy at some Fermi level by over 0.1 eV in 11, in r²SCAN's first supercell. The median of those falls was 0.4 eV (17% of the gap), and the largest 1.9 eV. Counting unstable charges too, 27 of 424 states fell by over 0.1 eV. This record's values include no such further random structures.", "To scale any error here, 0.1 eV is 28% of this crystal's gap in HSE06. The tests and other runs of ours that the methods' notes cite mostly used earlier builds of the programs."], "on r²SCAN+rVV10": ["Aligned by the mean electrostatic potential, HSE06's valence-band top lies 0.20 eV below r²SCAN+rVV10's, and its conduction-band bottom 0.05 eV above r²SCAN+rVV10's, whose gap is 0.11 eV with the supercell's settings. Spin–orbit coupling is left out, and may narrow that gap by up to a few tenths of an eV. Unless it is said below, a deep level stays put while those edges move, so its depth changes by that edge's shift.", "With r²SCAN+rVV10, VASP also relaxed the states that are stable or nearly so in a larger supercell, of 128 atoms whose images lie 18.4 Å apart, and corrected them likewise. That changed their energies by +0.06 eV at +1, +0.26 eV at 0 and +0.25 eV at −1. In that cell they and the perfect crystal were last relaxed with four k-points in place of one, which by itself changed their energies by up to 0.11 eV. The results include those changes, while the structures are the first cell's. Any other charge takes the change of the nearest one that was repeated. Counting from the valence-band top, the first cell alone gave (+1/0) at 0.04 eV. A still larger cell might move (+1/0) and the formation energy by up to as much again, either way.", "No negative state was found to be stable in the gap (though the crossing (0/−1) lies only 0.26 eV inside the conduction band).", "At a charge of 0, it has 4 Sb at 2.55 Å, where In had 4 Sb at 2.82 Å. At a charge of +1, with one unpaired electron and 53% of the atoms' spin on one Ir, it has 4 Sb at 2.57 Å, where In had 4 Sb at 2.82 Å.", "Where Ir has a partly filled d or f shell, its levels are less sure, since r²SCAN misplaces such a shell.", "These numbers aren't settled, and are only for information. With the Fermi level at the valence-band top, the formation energy came out at 3.03 eV at a charge of +2.", "With the Fermi level at the valence-band top, the formation energy is 5.53 eV at a charge of −3 and 7.22 eV at −4. By these runs those charges are never stable, and in a larger cell the defect may not keep them.", "The chemical potentials rest on energies at 0 K in r²SCAN+rVV10, by our DFT code, of the elements, the host and any competing phases, each relaxed within its symmetry and searched for lower magnetic states in small cells. Those phases were picked from lists of known and predicted crystals by earlier calculations and learned potentials' estimates, so one may have been missed. Unmeasured cells that seem to be only the host with a little of the guest weren't counted."], "on HSE06": ["Our DFT code then relaxed the perfect cell and eight of the defect's structures in HSE06, on the same lattice but without dispersion forces. The perfect cell's atoms hardly moved. The valence-band top is the perfect cell's highest level, moved by HSE06's step from its k-point to the true top, and the gap of 0.4 eV is HSE06's by our DFT code. Spin–orbit coupling is left out, and may narrow that gap by up to a few tenths of an eV.", "At each structure's end our DFT code searched for a lower electronic state, with the net spin free. The atoms were held in that search, so it can miss a state that is lower only once they have moved. For the states that count it found none more than 0.03 eV lower.", "With r²SCAN+rVV10, VASP also relaxed the states that are stable or nearly so in a larger supercell, of 128 atoms whose images lie 18.4 Å apart, and corrected them likewise. That changed their energies by +0.06 eV at +1, +0.26 eV at 0 and +0.25 eV at −1. In that cell they and the perfect crystal were last relaxed with four k-points in place of one, which by itself changed their energies by up to 0.11 eV. HSE06 wasn't run in that cell, and its energies at those charges are given the same changes. A still larger cell might move a level by up to as much again, either way. Any other charge takes the change of the nearest one that was repeated.", "As the Fermi level rises through the gap, the defect's charge goes from +1 to 0. (+1/0) lies 0.12 eV above the valence-band top and 0.24 eV below the conduction-band bottom. No negative state was found to be stable in the gap (though the crossing (0/−1) lies only 0.20 eV inside the conduction band).", "Counting from the valence-band top, the study from r²SCAN+rVV10's energies, in the same gap, has (+1/0) at 0.24 eV.", "At a charge of 0, it has 4 Sb at 2.56 Å, where In had 4 Sb at 2.82 Å. At a charge of +1, with one unpaired electron and 41% of the atoms' spin on one Ir, it has 4 Sb at 2.57 Å, where In had 4 Sb at 2.82 Å.", "The defect's own relaxation in HSE06 gained 0.01 eV at +2, 0.00 eV at +1, 0.01 eV at 0, 0.01 eV at −1, 0.02 eV at −2, 0.01 eV at −3 and 0.01 eV at −4.", "Where Ir has a partly filled d or f shell, its levels are less sure, since its starting structures and spins come from semilocal functionals, and a hybrid too can misplace such a shell."], "on DD-RSH-CAM": ["Our DFT code then relaxed the perfect cell and eight of the defect's structures in DD-RSH-CAM, on the same lattice but without dispersion forces. The perfect cell's atoms hardly moved. The valence-band top is the perfect cell's highest level, moved by DD-RSH-CAM's step from its k-point to the true top, and the gap of 0.4 eV is DD-RSH-CAM's by our DFT code. Spin–orbit coupling is left out, and may narrow that gap by up to a few tenths of an eV. DD-RSH-CAM's share of exact exchange falls from 100% at short range to 7% at long range, which is the inverse of the crystal's electronic permittivity, and is half way between at 0.4 Å.", "At each structure's end our DFT code searched for a lower electronic state, with the net spin free. The atoms were held in that search, so it can miss a state that is lower only once they have moved. For the states that count it found none more than 0.03 eV lower.", "With r²SCAN+rVV10, VASP also relaxed the states that are stable or nearly so in a larger supercell, of 128 atoms whose images lie 18.4 Å apart, and corrected them likewise. That changed their energies by +0.06 eV at +1, +0.26 eV at 0 and +0.25 eV at −1. In that cell they and the perfect crystal were last relaxed with four k-points in place of one, which by itself changed their energies by up to 0.11 eV. DD-RSH-CAM wasn't run in that cell, and its energies at those charges are given the same changes. A still larger cell might move a level by up to as much again, either way. Any other charge takes the change of the nearest one that was repeated.", "As the Fermi level rises through the gap, the defect's charge goes from +1 to 0. (+1/0) lies 0.13 eV above the valence-band top and 0.30 eV below the conduction-band bottom. No negative state was found to be stable in the gap (though the crossing (0/−1) lies only 0.12 eV inside the conduction band).", "Counting from the valence-band top, the study from r²SCAN+rVV10's energies, in HSE06's gap of 0.4 eV, has (+1/0) at 0.24 eV. That puts (+1/0) 0.12 eV below HSE06's conduction-band bottom.", "At a charge of 0, it has 4 Sb at 2.55 Å, where In had 4 Sb at 2.82 Å. At a charge of +1, with one unpaired electron and 46% of the atoms' spin on one Ir, it has 4 Sb at 2.57 Å, where In had 4 Sb at 2.82 Å.", "The defect's own relaxation in DD-RSH-CAM gained 0.01 eV at +2, 0.00 eV at +1, 0.02 eV at 0, 0.01 eV at −1, 0.01 eV at −2, 0.01 eV at −3 and 0.01 eV at −4.", "Where Ir has a partly filled d or f shell, its levels are less sure, since its starting structures and spins come from semilocal functionals, and a hybrid too can misplace such a shell."]}, "run_times": ["HSE06 single point, with a search for lower states, in our DFT code (54 atoms): 862 s on 8 vCPUs (Intel Xeon).", "HSE06 relaxation, with a search for lower states, in our DFT code, 9 runs (54 atoms): 262 to 4,055 s each on 8 vCPUs (AMD EPYC, Intel Xeon).", "HSE06 band edges of the host in our DFT code (2 atoms): 27 s on 16 vCPUs (Intel Xeon).", "DD-RSH-CAM single point, with a search for lower states, in our DFT code (54 atoms): 407 s on 8 vCPUs (Intel Xeon).", "DD-RSH-CAM relaxation, with a search for lower states, in our DFT code, 9 runs (54 atoms): 437 to 3,319 s each on 8 vCPUs (AMD EPYC, Intel Xeon).", "DD-RSH-CAM band edges of the host in our DFT code (2 atoms): 105 s on 16 vCPUs (Intel Xeon).", "HSE06 single point of a reference in our DFT code, 2 runs (1 atoms): 15 to 16 s each on 8 vCPUs (AMD EPYC).", "r²SCAN+rVV10 single point, with a search for lower states, in our DFT code, 3 runs (54 atoms): 125 to 452 s each on 8 vCPUs (AMD EPYC, Intel Xeon).", "r²SCAN+rVV10 single point of a reference in our DFT code, 2 runs (1 atoms): 4 to 10 s each on 8 vCPUs (AMD EPYC, Intel Xeon)."]}